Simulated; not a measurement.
{"formula": "LiTaO3", "space_group": "P-1", "property": "vacancy", "of": {"defect": "Ta vacancy", "charge": 0}, "method": {"name": "r²SCAN supercell, relaxed in a fixed cell", "program": "dft", "known_error": "In 25 pure metals the vacancy's energy was 0.3 eV from the measured one on average and up to 1.1 eV off, and five vacancies other than O's in compounds with a gap were 0.2 to 1.1 eV too low; no alloy or metallic compound was checked, and of magnetic compounds only two oxides, whose O vacancies were 0.3 and 0.9 eV too high."}, "notes": ["It is in a supercell of 80 atoms that repeats every 10.5 Å.", "In the compound the chemical potential of Ta is at most its element's, and wherever it is lower, the vacancy costs less by as much.", "Only the neutral defect was calculated, though in a crystal with a gap a charged one may cost less.", "The values leave out spin–orbit coupling.", "The remaining notes are on the crystal's structure and ground state.", "In a wide-gap oxide of Ti, V, Nb, Ta, Mo or W, the gap in r²SCAN is typically 0 to 15% below the measured edge of absorption, by our tests."], "caution": "Some of these results are doubtful; see the notes after them.", "structure": {"cell": {"a": 5.082, "b": 5.159, "c": 5.316, "alpha": 77.25, "beta": 64.97, "gamma": 79.41}, "sites": [["Li", "2i", 0.2043, 0.4563, 0.1637], ["Ta", "2i", 0.3287, 0.0209, 0.8138], ["O", "2i", 0.0268, 0.7714, 0.9433], ["O", "2i", 0.3308, 0.1974, 0.4553], ["O", "2i", 0.4552, 0.7588, 0.1064]], "relaxed_in": "r²SCAN", "starting_structure": "a calculated one from the Alexandria database"}, "values": {"formation_energy_with_its_atom_put_in_its_element_eV": 14.74, "the_same_with_no_atom_moved_eV": 18.78, "element_as": "bcc Ta (space group Im-3m)", "change_of_net_moment_muB": 1.0}, "ground_state": {"method": "r²SCAN", "program": "dft", "energy_above_hull_meV_per_atom": 63, "magnetic_order": "none"}, "notes_on_the_results": {"notes": ["Relaxing moves the nearest atoms: 6 O by between 1.17 Å inwards and 0.76 Å outwards. That counts only the distance from the site, and the whole move is up to 1.66 Å. The distances that shorten by 0.4 Å or more, to under 3.6 Å, are 1 Li–Ta from 3.44 to 2.96 Å, 1 O–O from 3.02 to 1.32 Å, 1 O–O from 2.67 to 1.38 Å, 1 Li–O from 3.14 to 2.14 Å, 1 O–Ta from 4.40 to 3.19 Å, 1 O–Ta from 4.03 to 3.25 Å and 6 more, which may include new bonds.", "The crystal's gap in r²SCAN is 4.79 eV, and the vacancy leaves 1.0 empty states in it, about 1.8 eV above the valence band. Its filled levels lie up to about 0.2 eV above the valence band.", "Many real oxides, nitrides and halides trap a hole on one or two anions beside a cation's vacancy, and a functional without exact exchange tends to spread it. So such a vacancy's empty levels may lie much deeper in the gap, and nothing here shows that it is a shallow acceptor.", "One O lies 6.4 Å away, about as far as the supercell reaches, yet its bond to one Li, which is 5.2 Å from the defect, goes from 2.05 to 2.27 Å. So the distortion may be that of the defect and its copies together, and a lone one's may differ. A learned potential (PET-OMat) gave DFT its first guess. It also pushed the atoms around this vacancy to look for other minima, and the lowest that it reached in that way led DFT to the form that counts. Such a search can miss a still lower one. Ten further starting structures for DFT had a new bond or two between the vacancy's anions, or one anion moved into the empty site. Those gave no clearly lower form. Also relaxed: the same site from a starting structure with an anion in the empty site, 0.20 eV higher (its largest move is O's 1.93 Å and its shortest new contact is O–O at 1.33 Å); the same site from a starting structure with bonded anions, 0.23 eV higher (its largest move is O's 1.24 Å and its shortest new contact is O–O at 1.20 Å); the same site from the undistorted crystal, 1.08 eV higher (its largest move is O's 1.38 Å, its shortest new contact is O–O at 1.36 Å and its highest filled level lies about 0.7 eV above the valence band); the same site from a starting structure with an anion in the empty site, 1.09 eV higher; the same site from a starting structure with bonded anions, 1.11 eV higher; the same site from a starting structure with bonded anions, 1.42 eV higher; the same site from a starting structure with an anion in the empty site, 1.51 eV higher; the same site from a starting structure with an anion in the empty site, 1.68 eV higher.", "The remaining notes are on the crystal's structure and ground state.", "The crystal lies 63 meV per atom above another structure of this formula, a measured one (COD 2101846) in space group R3c."]}, "run_times": {"this_property": ["The learned potential PET-OMat, relaxations of a supercell with a vacancy (79 atoms, 1 defect position): 2.3 min on 16 vCPUs (Intel Xeon).", "r²SCAN relaxation in a fixed cell, 25 runs (8 k-points): from 31 s (80 atoms, 7 steps) to 3.6 min (79 atoms, spin-polarised, 27 steps) on 16 vCPUs, summing to 40 min.", "r²SCAN single point, 26 runs (79 atoms, spin-polarised): from 25 s to 2.0 min (both of those: 8 k-points) on 16 vCPUs, summing to 17 min.", "r²SCAN single point, 2 runs (10 atoms): 7 s (64 k-points) and 10 s (216 k-points) on 4 vCPUs (Intel Xeon).", "Together these used 16 vCPU-hours.", "Its runs, timed or not, include those on the perfect crystal, but not any shared ones behind its element's energy."]}}